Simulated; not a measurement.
{"formula": "Ba4Zn2Al3", "space_group": "C2/m", "property": "plasma frequency and Fermi velocity", "method": {"name": "r²SCAN", "program": "The DFT code and BoltzTraP2 26.3.1", "known_error": "In our tests on 28 metals, its plasma frequencies missed the measured ones by 13% in the median and were mostly too high, most of all in the magnets Fe and FeSn, at 1.7 and 2.6 times the measured."}, "notes": ["BoltzTraP2 interpolated the bands from 2008 irreducible k-points. The sums over the Fermi surface are at 300 K, without spin–orbit coupling. The plasma frequency is Drude's, unscreened. All electrons are taken to have one mean free path λ, which isn't calculated. Correlations that make electrons heavier are left out.", "These are the figures of the magnetic order that is given, and can change much with that order."], "caution": "The crystal's structure or ground state is in some doubt; see the notes after the results.", "structure": {"cell": {"a": 17.439, "b": 4.34, "c": 8.005, "beta": 106.06}, "sites": [["Ba", "4i", 0.2418, 0, 0.1975], ["Ba", "4i", 0.4208, 0, 0.6069], ["Zn", "4i", 0.4137, 0, 0.0413], ["Al", "2a", 0, 0, 0], ["Al", "4i", 0.088, 0, 0.7726]], "relaxed_in": "r²SCAN", "starting_structure": "a calculated one from the Alexandria database"}, "values": {"plasma_frequency_eV": 2.2, "rms_fermi_velocity_1e5_m_per_s": 2.75, "resistivity_times_mean_free_path_1e-16_ohm_m2": 32.4, "lowest_plasma_frequency_eV": 1.48, "highest_plasma_frequency_eV": 3.11, "resistivity_times_mean_free_path_along_best_axis_1e-16_ohm_m2": 19.2, "resistivity_times_mean_free_path_along_worst_axis_1e-16_ohm_m2": 52.1}, "ground_state": {"method": "r²SCAN", "program": "dft", "energy_above_hull_meV_per_atom": 50, "magnetic_order": "antiferromagnetic"}, "notes_on_the_results": {"notes": ["The plasma frequency is 3.11 eV along b, 1.63 at 3° from [10−1] and 1.48 at 25° from the normal to the ab plane, with a root mean square of 2.20. On their own k-mesh, these sums have 0.79 states per eV and atom at the Fermi level.", "The resistivity times λ is 19.2 × 10⁻¹⁶ Ω m² along b, 46.7 at 13° from [10−1] and 52.1 at 29° from [101], with a harmonic mean of 32.4.", "The remaining notes are on the crystal's structure and ground state.", "Only some starts reach its moments, and DFT often gives such a metal moments that the real one lacks, so this one's may not be real."]}, "run_times": {"this_property": ["r²SCAN single point with band energies, 11 runs (18 atoms, 216 k-points, spin-polarised): from 1.9 min (bands at 43 k-points) to 4.0 min (bands at 765 k-points) on 16 vCPUs, summing to 30 min.", "BoltzTraP2, band interpolation and Boltzmann transport, 5 runs (18 atoms, 20 bands): from 4 s (43 irreducible k-points) to 28 s (2,008 irreducible k-points) on 4 vCPUs (AMD EPYC), summing to 49 s.", "Together these used 8.0 vCPU-hours."]}}